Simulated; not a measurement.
{"formula": "NiZrTeO6", "space_group": "P-31c", "property": "relaxed structure and formation energy", "method": {"name": "r²SCAN+U (U = 2.4 eV on Ni)", "program": "dft", "known_error": "On oxides and halides with a U in our tests, it missed measured formation enthalpies by 0.03 eV per atom and volumes by 1% on average. Its competing phases and elements may have used any of our builds. Put on one zero, their energies agreed within 0.13 meV per atom in nine of ten, but about one magnetic run in fifty ended in another state."}, "notes": ["A learned potential took the relaxation's first steps, and DFT finished it. No distortion of lower symmetry was looked for, except any that an order of spins or orbitals brings, so the crystal may be unstable against one.", "The values with spin–orbit coupling rest on a further run, with no atom moved and the spins started along c. All the others leave it out.", "The hull is built from a list of measured and predicted phases of these elements, in the same method. Most of those were relaxed by a learned potential and then loosely by DFT, which in a few left the potential's cell as it was.", "The energies of the metals with a U, and of O₂, F₂ and Cl₂, each have a shift that is fitted to measured formation enthalpies.", "Our list of phases has no other structure of this formula, so none was compared.", "In our tests on oxides of divalent Mn or Ni, the gap in r²SCAN with a U was mostly too narrow, by up to 1.8 eV.", "r²SCAN+U can choose the wrong magnetic order, or give one to a crystal that really has none."], "values": {"formation_energy_eV_per_atom": -1.952, "energy_above_hull_meV_per_atom": 141, "band_gap_eV": 3.2, "gap_is_direct": false, "least_direct_gap_eV": 3.4, "density_g_per_cm3": 5.87, "volume_Å3_per_atom": 11.73, "magnetic_order": "antiferromagnetic", "kind_of_order_is_decided_in_this_method": true, "net_moment_μB_per_formula_unit": 0.0, "formation_energy_with_spin_orbit_eV_per_atom": -1.944, "band_gap_with_spin_orbit_eV": 3.21, "dimensions_of_bonding": 3, "is_polar": false, "nearest_neighbours_Å": {"Te–O": 1.93, "Zr–O": 2.1, "Ni–O": 2.16}, "neighbours": {"Ni": "6 O at 2.16 Å [NiO₆ octahedron, angles 85 to 95°]", "Zr": "6 O at 2.10 Å [ZrO₆ octahedron, angles 78 to 97°]", "Te": "6 O at 1.93 Å [TeO₆ octahedron, angles 86 to 93°]", "O": "1 Te at 1.93 Å, 1 Zr at 2.10 Å and 1 Ni at 2.16 Å"}, "shortest_distances_of_other_pairs_Å": {"Ni–Zr": 3.75}, "lowest_mixture_of_other_formulas": [{"formula": "NiTeO4", "space_group": "P2_1/c", "share_of_atoms": 0.667, "formation_energy_eV_per_atom": -1.219, "structure_is_from": "the Materials Project"}, {"formula": "ZrO2", "space_group": "P2_1/c", "share_of_atoms": 0.333, "formation_energy_eV_per_atom": -3.841, "structure_is_from": "the Materials Project"}], "energy_above_that_mixture_meV_per_atom": 141}, "structure": {"cell": {"a": 5.272, "c": 8.773}, "sites": [["Ni", "2b", 0, 0, 0], ["Zr", "2c", "1/3", "2/3", 0.25], ["Te", "2d", "2/3", "1/3", 0.25], ["O", "12i", 0.0247, 0.36, 0.6303]], "relaxed_in": "r²SCAN+U (U = 2.4 eV on Ni)", "before_relaxation": {"source": "a calculated one from the Alexandria database", "space_group": "P-31c", "cell": {"a": 5.336, "c": 8.911}, "sites": [["Ni", "2b", 0, 0, 0], ["Zr", "2c", "1/3", "2/3", 0.25], ["Te", "2d", "2/3", "1/3", 0.25], ["O", "12i", 0.0241, 0.3601, 0.6304]]}}, "notes_on_the_results": {"notes": ["Through its 6 O, Ni shares corners with 6 Zr and 6 Te. Through its 6 O, Zr shares edges with 3 Te, and corners with 6 Ni. Through its 6 O, Te shares edges with 3 Zr, and corners with 6 Ni.", "The formation energy is relative to Ni's fitted energy, ω-Zr (not its usual form), trigonal Te and O₂'s fitted energy.", "Occupations of the d shells' natural orbitals, out of 1 for each spin, with U = 2.4 eV on Ni: Ni, majority 1.00 × 3, 0.99 × 2 and minority 1.00 × 3, 0.11 × 2.", "The band gap is indirect, from a point near k = (0.62, −0.29, 0.27) to Γ. The least direct gap lies at Γ. Here k is in the reciprocal axes of the conventional cell."]}, "run_times": {"relaxation_and_ground_state": ["The learned potential PET-OMat, first guess at the structure, which DFT may not use (18 atoms): 11 s on 4 vCPUs (AMD EPYC).", "r²SCAN+U single point, 6 runs (18 atoms): from 6 s (48 k-points, light settings) to 15 s (48 k-points, spin-polarised) on 4 vCPUs (AMD EPYC), summing to 70 s.", "r²SCAN+U single point, 7 runs (spin-polarised): from 7 s (36 atoms, 24 k-points, light settings) to 48 s (72 atoms, 24 k-points, light settings) on 16 vCPUs (AMD EPYC), summing to 2.3 min.", "r²SCAN+U relaxation (18 atoms, 48 k-points, spin-polarised, 6 steps): 11 s on 16 vCPUs (AMD EPYC).", "r²SCAN+U single point with band energies, 3 runs (18 atoms, 245 k-points, spin-polarised): from 15 s (bands at 25 k-points) to 25 s (bands at 73 k-points) on 16 vCPUs (AMD EPYC), summing to 57 s.", "r²SCAN+U single point with band energies (18 atoms, 48 k-points, bands at 12 k-points, spin-polarised): 15 s on 4 vCPUs (AMD EPYC).", "r²SCAN+U+SOC single point with band energies (18 atoms, 48 k-points, bands at 12 k-points): 15 s on 16 vCPUs (AMD EPYC).", "Together these used 66 vCPU-minutes."]}}